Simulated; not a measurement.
{"formula": "TiNb5Ru10B4", "space_group": "P4/m", "property": "relaxed structure and formation energy", "method": {"name": "r²SCAN", "program": "dft", "known_error": "On alloys and other crystals with few anions or none in our tests, it missed measured formation enthalpies by 0.05 eV per atom and volumes by 1.5% on average. Its competing phases and elements may have used any of our builds. Put on one zero, their energies agreed within 0.13 meV per atom in nine of ten, but about one magnetic run in fifty ended in another state."}, "notes": ["A learned potential took the relaxation's first steps, and DFT finished it. No distortion of lower symmetry was looked for, except any that an order of spins or orbitals brings, so the crystal may be unstable against one.", "The hull is built from a list of measured and predicted phases of these elements, in the same method. Most of those were relaxed by a learned potential and then loosely by DFT, which in a few left the potential's cell as it was.", "In our tests the cohesive energies of 22 transition metals missed by 0.4 eV per atom on average, and a compound carries its elements' errors in proportion.", "The states at the Fermi level are averaged over about 0.1 eV.", "A label such as Nb1 counts that element's sites, in the structure's order.", "Our list of phases has no other structure of this formula, so none was compared."], "values": {"formation_energy_eV_per_atom": -0.571, "energy_above_hull_meV_per_atom": 0, "cohesive_energy_eV_per_atom": 6.8, "band_gap_eV": 0.0, "states_at_fermi_level_per_eV_per_atom": 0.24, "unenhanced_sommerfeld_coefficient_mJ_per_K2_per_mol_of_atoms": 0.58, "density_g_per_cm3": 9.92, "volume_Å3_per_atom": 13.11, "magnetic_order": "none", "dimensions_of_bonding": 3, "is_polar": false, "nearest_neighbours_Å": {"Ru–B": 2.16, "Ti–Ru": 2.6, "Nb–Ru": 2.62, "Nb–B": 2.66}, "neighbours": {"Ti": "8 Ru at 2.60 Å, 2 Ti at 3.00 Å and 4 Nb at 3.42 Å", "Nb1": "8 Ru at 2.62 Å and 6 Nb (2 at 3.00 and 4 at 3.47 Å)", "Nb2": "3 B (1 at 2.66, 1 at 2.79 and 1 at 2.89 Å), 10 Ru at 2.78 to 2.95 Å, 3 Nb (2 at 3.00 and 1 at 3.47 Å) and 1 Ti at 3.42 Å", "Ru1": "4 B at 2.21 Å, 6 Ru (2 at 2.71, 2 at 2.74 and 2 at 3.00 Å) and 4 Nb at 2.78 Å", "Ru2": "2 B at 2.16 Å (88° apart), 2 Ti at 2.60 Å, 6 Ru (1 at 2.74, 1 at 2.80 and 4 at 3.00 Å) and 4 Nb (2 at 2.82 and 2 at 2.91 Å)", "Ru3": "2 B at 2.19 Å (86° apart), 6 Nb (2 at 2.62, 2 at 2.83 and 2 at 2.95 Å) and 6 Ru at 2.71 to 3.05 Å", "B": "6 Ru (2 at 2.16, 2 at 2.19 and 2 at 2.21 Å) and 3 Nb (1 at 2.66, 1 at 2.79 and 1 at 2.89 Å)"}, "lowest_mixture_of_other_formulas": [{"formula": "Nb3Ru5B2", "space_group": "P4/mbm", "share_of_atoms": 0.5, "formation_energy_eV_per_atom": -0.517, "structure_is_from": "the Materials Project"}, {"formula": "TiNb2Ru5B2", "space_group": "P4/mbm", "share_of_atoms": 0.5, "formation_energy_eV_per_atom": -0.619, "structure_is_from": "Alexandria"}], "energy_above_that_mixture_meV_per_atom": -3}, "structure": {"cell": {"a": 9.351, "c": 2.999}, "sites": [["Ti", "1a", 0, 0, 0], ["Nb", "1c", 0.5, 0.5, 0], ["Nb", "4j", 0.1745, 0.3214, 0], ["Ru", "2f", 0, 0.5, 0.5], ["Ru", "4k", 0.0699, 0.7843, 0.5], ["Ru", "4k", 0.2811, 0.5718, 0.5], ["B", "4j", 0.119, 0.6258, 0]], "relaxed_in": "r²SCAN", "before_relaxation": {"source": "a guess, made by putting other elements into another crystal's structure, and relaxing or resizing it with learned potentials", "space_group": "P4/m", "cell": {"a": 9.361, "c": 3}, "sites": [["Ti", "1a", 0, 0, 0], ["Nb", "1c", 0.5, 0.5, 0], ["Nb", "4j", 0.1745, 0.3212, 0], ["Ru", "2f", 0, 0.5, 0.5], ["Ru", "4k", 0.0698, 0.7843, 0.5], ["Ru", "4k", 0.2814, 0.571, 0.5], ["B", "4j", 0.1188, 0.6257, 0]]}}, "notes_on_the_results": {"notes": ["The formation energy is relative to ω-Ti (lower in r²SCAN than its usual form), bcc Nb, hcp Ru and α-rhombohedral B.", "The relaxed crystal is itself among the listed phases, one built by analogy with a form of Nb₅CrRu₁₀B₄.", "No lower state came from starting with parallel or opposed spins."]}, "run_times": {"relaxation_and_ground_state": ["The learned potential PET-MAD, first guess at the structure, which DFT may not use (20 atoms): 10 s on 4 vCPUs (Intel Xeon).", "r²SCAN single point, 4 runs (20 atoms): from 20 s (126 k-points, light settings) to 38 s (32 k-points, spin-polarised) on 4 vCPUs (Intel Xeon), summing to 1.7 min.", "r²SCAN single point, 9 runs: from 6 s (20 atoms, 126 k-points, spin-polarised, light settings) to 46 s (40 atoms, 72 k-points, spin-polarised, light settings) on 16 vCPUs, summing to 3.1 min.", "r²SCAN relaxation (20 atoms, 144 k-points, 4 steps): 8 s on 16 vCPUs (Intel Xeon).", "r²SCAN single point with band energies (20 atoms, 162 k-points, bands at 132 k-points): 22 s on 16 vCPUs (Intel Xeon).", "Together these used 65 vCPU-minutes."]}}